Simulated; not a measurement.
{"formula": "C8H5CoKO5", "space_group": "C2/c", "property": "Bader charges", "method": {"name": "r²SCAN+rVV10, with Bader's analysis of the density", "program": "our DFT code", "known_error": "In our tests on over 100 crystals, our DFT code's and VASP's mean charges of an element differed by 0.01 e in the median, and by about 0.3 e at most, in perchlorates, where our DFT code's match a calculation with all the electrons."}, "notes": ["Sites are numbered by element in the order of the structure's list, and are given only where an element's atoms differ by 0.05 e or more.", "A Bader charge is not an oxidation state: in a salt it's usually smaller, and in an alloy it also counts how the atoms share the space.", "Our own script averages the atoms' charges, and gives any maximum of the density on a bond between two like atoms of a non-metal or metalloid to those atoms.", "The remaining notes are on the crystal's structure and ground state.", "Without a U, the gap in r²SCAN+rVV10 of a compound with moments on an open d shell can be several times too narrow.", "r²SCAN+rVV10 can choose the wrong magnetic order, or give one to a crystal that really has none."], "values": {"mean_charges_e": {"K": 0.89, "Co": 1.42, "H": 0.15, "C": 0.41, "O": -1.27}, "charges_of_unlike_sites_e": {"H1": 0.55, "H2": 0.05, "H3": 0.03, "H4": 0.07, "H5": 0.06, "C1": 1.73, "C2": 1.73, "C3": -0.04, "C4": -0.05, "C5": -0.02, "C6": -0.04, "C7": -0.03, "C8": -0.02, "O1": -1.29, "O2": -1.22, "O3": -1.28, "O4": -1.28, "O5": -1.28}, "mean_basin_volumes_Å3": {"K": 20.4, "Co": 9.3, "H": 5.9, "C": 9.6, "O": 15.0}}, "structure": {"cell": {"a": 20.344, "b": 6.419, "c": 13.196, "beta": 95.32}, "sites": [["K", "8f", 0.0633, 0.5064, 0.387], ["Co", "4a", 0, 0, 0], ["Co", "4e", 0, 0.0763, 0.25], ["H", "8f", 0.0877, 0.015, 0.3817], ["H", "8f", 0.1813, 0.0761, 0.9124], ["H", "8f", 0.1879, 0.2911, 0.3548], ["H", "8f", 0.2034, 0.0604, 0.6795], ["H", "8f", 0.219, 0.2024, 0.0762], ["C", "8f", 0.0848, 0.2456, 0.6535], ["C", "8f", 0.0962, 0.3062, 0.1201], ["C", "8f", 0.1509, 0.3443, 0.6461], ["C", "8f", 0.1554, 0.4455, 0.1194], ["C", "8f", 0.2075, 0.2214, 0.6564], ["C", "8f", 0.2159, 0.3647, 0.0976], ["C", "8f", 0.228, 0.0105, 0.8948], ["C", "8f", 0.232, 0.1954, 0.3638], ["O", "8f", 0.0419, 0.2742, 0.579], ["O", "8f", 0.0481, 0.0947, 0.3869], ["O", "8f", 0.0634, 0.3196, 0.1969], ["O", "8f", 0.0771, 0.1363, 0.7305], ["O", "8f", 0.0843, 0.1871, 0.0448]], "relaxed_in": "r²SCAN+rVV10", "starting_structure": "a measured one from the Crystallography Open Database"}, "ground_state": {"method": "r²SCAN+rVV10", "program": "our DFT code", "energy_above_hull_meV_per_atom": 154, "magnetic_order": "ferrimagnetic"}, "notes_on_the_results": {"notes": ["The remaining notes are on the crystal's structure and ground state.", "Its opposed Co moments are equal, as in an antiferromagnet, and it counts as ferrimagnetic only because no symmetry relates their sites."]}, "run_times": {"this_property": ["Our DFT code, r²SCAN+rVV10 single point with Bader charges (80 atoms, 48 k-points, spin-polarised): 4.2 min on 16 vCPUs (AMD EPYC)."]}}